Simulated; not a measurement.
{"material": "amorphous Al₀.₉Y₀.₁O₁.₅ on SiGe", "family": "amorphous insulators on silicon, germanium and other cubic channels", "design": {"channel": "SiGe", "host": "Al", "guest": "Y", "share": 0.1, "nitrogen": 0}, "what": "one periodic stack of amorphous Al₀.₉Y₀.₁O₁.₅ and SiGe(001), with two interfaces", "formula": "Al50Y6Ge44O100Si44", "method": "A stack is periodic, with two abrupt interfaces on SiGe(001), and has no native oxide, interlayer, hydrogen or fixed charge. The insulator has just enough extra anions to take the electrons of the faces' cut bonds. The channel is an unstrained, ordered cell of eight atoms, and not a random alloy. The insulator was melted and quenched between the faces by the learned potential PET-MAD, with every mass set to 25 u, under restraints that keep the channel whole, its back bonds free of anions, the anions apart and the film unpolarised. Then r²SCAN relaxed it for up to about eight steps at one k-point, with the channel's inner planes held, and lined up the two sides by the potentials at their atoms. The insulator's edges are medians over 6 cells of the glass alone, which PET-MAD quenched and r²SCAN relaxed. They are from PBE0 with 1/ε∞ of exact exchange, in one snapshot of PET-MAD's zero-point and 300 K vibrations. The channel's edges are HSE06's at r²SCAN's lattice, with the valence edge raised as spin–orbit coupling raises r²SCAN's. The code is our DFT code, but for the channel's lattice and spin–orbit shift and the glass's ε∞, which are VASP's.", "check_against_measurements": {"summary": "This method failed its check, against internal photoemission from one group on 12 channels and photoemission from seven groups on silicon. Between channels, a change in the insulator's conduction edge over the channel's valence edge was 0.68 eV off (root mean square), where 0.5 was allowed and predicting no change gives 0.70. A change of insulator was 0.69 eV off for electrons, against 0.64, and 0.87 for holes, against 0.92. Without silica, both were about twice as far off as predicting no change. Against internal photoemission, the conduction edges of insulators other than silica lay 0.5 eV too low on silicon, on average, and 0.5 eV too high on germanium. Barriers for holes were 0.7 eV too high on average, and Al₂O₃'s and HfO₂'s on silicon 0.9 to 2.3 eV too high. Nine of the alloy channels weren't compared, SiGe among them. The channel's gap, which the barrier for electrons subtracts, is unchecked, as are the density, the permittivity and the bonds.", "properties": {}}, "caveats": ["The potential feels no long-range field, and it sets where the ions near the interface end up, and so the interface's dipole. Melting eight pairs again in r²SCAN moved their mean barriers by up to 0.7 eV, and the standard errors leave that out.", "A stack has a gap if r²SCAN gives it over 0.3 eV at its one k-point. The others are averaged in, and the mean is unsound if they are the majority.", "By our own rule, a cell is partly crystallised if its cations' strongest Bragg peak is over half a perfect crystal's. Glassy ones have 0.15 to 0.4 of it, and some lie between.", "The hybrid's gaps of these glasses can miss those of real films by about 2 eV either way. Silica's is 9.9 eV against a measured 8.9 (Afanas'ev and Stesmans, 2000)."], "this_stack": {"electron_barrier_ev": 1.694, "hole_barrier_ev": 4.473, "r2scan_gap_at_one_k_point_ev": 1.012}, "mean_of_all_stacks": {"electron_barrier_ev": 2.011, "hole_barrier_ev": 4.156, "percent_with_a_gap": 90.0}, "partly_crystallised": false, "strongest_bragg_peak_of_the_cations": 0.166, "mean_atom_of_the_channel_faces": {"bonds_to_insulator_anions": 2.0, "bonds_to_insulator_cations": 0.0, "bonds_along_the_face": 0.0, "share_with_under_four_bonds": 0.0}, "largest_force_left_ev_angstrom": 0.044, "quench_ps": 14.7, "structure_from_learned_potential": {"lattice_angstrom": [[11.106, 0.0, 0.0], [0.0, 11.106, 0.0], [0.0, 0.0, 31.852]], "sites_fractional": [["Si", 0.9839, 0.9889, 0.4341], ["Ge", 0.2628, 0.2743, 0.4345], ["Si", 0.9868, 0.4788, 0.4334], ["Ge", 0.28, 0.7659, 0.4384], ["Si", 0.4816, 0.9748, 0.4302], ["Ge", 0.7764, 0.2746, 0.4361], ["Si", 0.4668, 0.4878, 0.4416], ["Ge", 0.7835, 0.7728, 0.4382], ["Si", 0.1203, 0.3763, 0.3893], ["Ge", 0.3759, 0.1229, 0.3917], ["Si", 0.1246, 0.8735, 0.3953], ["Ge", 0.3786, 0.6213, 0.3918], ["Si", 0.6158, 0.3823, 0.3983], ["Ge", 0.8785, 0.1259, 0.3909], ["Si", 0.6241, 0.8654, 0.3925], ["Ge", 0.883, 0.6245, 0.3928], ["Si", 0.0034, 0.2475, 0.3476], ["Ge", 0.2429, 0.0004, 0.3494], ["Si", 0.0067, 0.7497, 0.3497], ["Ge", 0.2462, 0.503, 0.348], ["Si", 0.5052, 0.252, 0.351], ["Ge", 0.744, 0.9997, 0.3495], ["Si", 0.5044, 0.7444, 0.3486], ["Ge", 0.743, 0.5027, 0.3513], ["Si", 0.1223, 0.125, 0.3051], ["Ge", 0.3778, 0.375, 0.3051], ["Si", 0.1223, 0.625, 0.3051], ["Ge", 0.3778, 0.875, 0.3051], ["Si", 0.6223, 0.125, 0.3051], ["Ge", 0.8778, 0.375, 0.3051], ["Si", 0.6223, 0.625, 0.3051], ["Ge", 0.8778, 0.875, 0.3051], ["Si", 0.0027, 0.0, 0.2615], ["Ge", 0.2472, 0.25, 0.2615], ["Si", 0.0027, 0.5, 0.2615], ["Ge", 0.2472, 0.75, 0.2615], ["Si", 0.5027, 0.0, 0.2615], ["Ge", 0.7472, 0.25, 0.2615], ["Si", 0.5027, 0.5, 0.2615], ["Ge", 0.7472, 0.75, 0.2615], ["Si", 0.1223, 0.375, 0.2179], ["Ge", 0.3778, 0.125, 0.2179], ["Si", 0.1223, 0.875, 0.2179], ["Ge", 0.3778, 0.625, 0.2179], ["Si", 0.6223, 0.375, 0.2179], ["Ge", 0.8778, 0.125, 0.2179], ["Si", 0.6223, 0.875, 0.2179], ["Ge", 0.8778, 0.625, 0.2179], ["Si", 0.0027, 0.25, 0.1743], ["Ge", 0.2472, 0.0, 0.1743], ["Si", 0.0027, 0.75, 0.1743], ["Ge", 0.2472, 0.5, 0.1743], ["Si", 0.5027, 0.25, 0.1743], ["Ge", 0.7472, 0.0, 0.1743], ["Si", 0.5027, 0.75, 0.1743], ["Ge", 0.7472, 0.5, 0.1743], ["Si", 0.1223, 0.125, 0.1308], ["Ge", 0.3778, 0.375, 0.1308], ["Si", 0.1223, 0.625, 0.1308], ["Ge", 0.3778, 0.875, 0.1308], ["Si", 0.6223, 0.125, 0.1308], ["Ge", 0.8778, 0.375, 0.1308], ["Si", 0.6223, 0.625, 0.1308], ["Ge", 0.8778, 0.875, 0.1308], ["Si", 0.9984, 0.0068, 0.0875], ["Ge", 0.2531, 0.2436, 0.0901], ["Si", 0.003, 0.5025, 0.0867], ["Ge", 0.2465, 0.7524, 0.0856], ["Si", 0.5055, 0.0008, 0.0852], ["Ge", 0.7452, 0.2509, 0.0852], ["Si", 0.4949, 0.5078, 0.0886], ["Ge", 0.7551, 0.7474, 0.0868], ["Si", 0.1326, 0.3724, 0.0496], ["Ge", 0.3784, 0.1296, 0.043], ["Si", 0.1179, 0.8827, 0.045], ["Ge", 0.3927, 0.6443, 0.0412], ["Si", 0.6095, 0.3817, 0.0467], ["Ge", 0.8876, 0.1379, 0.0406], ["Si", 0.6365, 0.8777, 0.0435], ["Ge", 0.893, 0.6339, 0.0403], ["Si", 0.038, 0.2482, 0.0007], ["Ge", 0.2268, 0.0217, 0.0013], ["Si", 0.002, 0.78, 0.9946], ["Ge", 0.2721, 0.4877, 0.008], ["Si", 0.4792, 0.2744, 0.0002], ["Ge", 0.7857, 0.9822, 0.9995], ["Si", 0.5433, 0.7473, 0.9957], ["Ge", 0.7275, 0.5228, 0.0084], ["Al", 0.1396, 0.497, 0.5987], ["O", 0.6932, 0.5477, 0.7212], ["Al", 0.5882, 0.4273, 0.7114], ["O", 0.434, 0.4673, 0.5573], ["O", 0.7492, 0.0328, 0.9494], ["Al", 0.974, 0.579, 0.8535], ["O", 0.4249, 0.291, 0.8949], ["O", 0.7693, 0.1444, 0.564], ["Al", 0.503, 0.1551, 0.9117], ["Al", 0.0862, 0.4418, 0.9317], ["O", 0.9982, 0.2259, 0.5446], ["Al", 0.0675, 0.0171, 0.8578], ["O", 0.6891, 0.8855, 0.7079], ["Al", 0.2223, 0.523, 0.8431], ["Al", 0.7257, 0.5371, 0.5651], ["O", 0.2848, 0.0958, 0.7629], ["O", 0.8836, 0.8954, 0.452], ["O", 0.6374, 0.9237, 0.5533], ["Al", 0.6718, 0.3088, 0.8616], ["O", 0.6576, 0.3161, 0.7532], ["O", 0.7874, 0.3946, 0.5595], ["O", 0.5609, 0.6593, 0.8621], ["O", 0.426, 0.2272, 0.6408], ["O", 0.2169, 0.2893, 0.595], ["O", 0.2003, 0.2516, 0.4859], ["Al", 0.9953, 0.634, 0.6632], ["Al", 0.0305, 0.3615, 0.79], ["O", 0.7171, 0.5421, 0.622], ["O", 0.4883, 0.5329, 0.6833], ["Al", 0.5668, 0.1953, 0.668], ["O", 0.3235, 0.7664, 0.9019], ["O", 0.3759, 0.3786, 0.4592], ["O", 0.9487, 0.7326, 0.8304], ["O", 0.8933, 0.3889, 0.759], ["Y", 0.8271, 0.3796, 0.6349], ["O", 0.4177, 0.8279, 0.8284], ["O", 0.3543, 0.5225, 0.883], ["O", 0.2614, 0.4813, 0.6399], ["Al", 0.8172, 0.6928, 0.8001], ["O", 0.3737, 0.73, 0.6544], ["Al", 0.842, 0.8697, 0.6943], ["O", 0.9556, 0.1879, 0.7883], ["O", 0.8888, 0.9807, 0.6601], ["O", 0.5712, 0.414, 0.8353], ["O", 0.1977, 0.0718, 0.5442], ["O", 0.9042, 0.6512, 0.754], ["O", 0.0958, 0.7016, 0.6954], ["Al", 0.65, 0.0114, 0.7402], ["Al", 0.304, 0.6787, 0.7646], ["Al", 0.9565, 0.0409, 0.7611], ["O", 0.1257, 0.1413, 0.9833], ["Y", 0.6167, 0.0991, 0.5208], ["O", 0.2438, 0.284, 0.6928], ["Al", 0.2829, 0.3962, 0.7332], ["O", 0.7743, 0.2601, 0.8243], ["Al", 0.9987, 0.0917, 0.6636], ["O", 0.1177, 0.87, 0.8717], ["Al", 0.8475, 0.518, 0.7299], ["Al", 0.5191, 0.2382, 0.7602], ["Y", 0.3302, 0.3265, 0.5368], ["O", 0.0712, 0.5053, 0.8146], ["Al", 0.7903, 0.1133, 0.9072], ["O", 0.0782, 0.7408, 0.9538], ["O", 0.0396, 0.7216, 0.5292], ["O", 0.3208, 0.6166, 0.8144], ["O", 0.2116, 0.5139, 0.9564], ["Al", 0.0778, 0.8166, 0.8207], ["O", 0.6501, 0.3276, 0.6709], ["O", 0.6294, 0.6346, 0.9828], ["O", 0.6137, 0.6388, 0.5491], ["O", 0.8636, 0.7346, 0.663], ["O", 0.3628, 0.979, 0.6089], ["Al", 0.8391, 0.4002, 0.9242], ["O", 0.7548, 0.2271, 0.4895], ["Y", 0.5741, 0.7093, 0.6954], ["Al", 0.1831, 0.2653, 0.86], ["O", 0.3868, 0.8823, 0.4524], ["Al", 0.4068, 0.6844, 0.8604], ["O", 0.8891, 0.3834, 0.4523], ["O", 0.0378, 0.3049, 0.8448], ["O", 0.4394, 0.3616, 0.7385], ["O", 0.0355, 0.0623, 0.473], ["O", 0.2639, 0.9483, 0.9548], ["O", 0.1281, 0.6248, 0.876], ["O", 0.1593, 0.3253, 0.76], ["Al", 0.4598, 0.1059, 0.6039], ["O", 0.919, 0.0661, 0.8716], ["O", 0.4952, 0.8294, 0.9586], ["O", 0.064, 0.64, 0.6133], ["O", 0.8341, 0.6567, 0.5701], ["O", 0.3842, 0.3787, 0.9777], ["O", 0.8576, 0.2562, 0.9013], ["O", 0.1565, 0.757, 0.7764], ["Al", 0.7995, 0.2522, 0.7689], ["Al", 0.141, 0.6129, 0.5082], ["Al", 0.0541, 0.7741, 0.5816], ["O", 0.5542, 0.9692, 0.7814], ["Al", 0.3421, 0.813, 0.6086], ["O", 0.5304, 0.1897, 0.9641], ["O", 0.6829, 0.7561, 0.7878], ["O", 0.4972, 0.5739, 0.4803], ["Al", 0.0314, 0.747, 0.7407], ["O", 0.9207, 0.5038, 0.6808], ["O", 0.8049, 0.5677, 0.8347], ["Al", 0.3883, 0.8981, 0.9262], ["O", 0.1152, 0.0925, 0.6257], ["O", 0.7809, 0.4183, 0.9731], ["Al", 0.84, 0.2605, 0.5359], ["O", 0.4271, 0.7489, 0.5667], ["O", 0.4359, 0.0216, 0.8948], ["O", 0.78, 0.7275, 0.4911], ["O", 0.7916, 0.088, 0.7502], ["O", 0.9204, 0.8656, 0.5738], ["Al", 0.2079, 0.0086, 0.592], ["O", 0.7092, 0.434, 0.894], ["O", 0.9429, 0.8832, 0.7373], ["O", 0.2754, 0.3668, 0.8302], ["O", 0.1919, 0.3445, 0.9075], ["O", 0.4702, 0.2115, 0.812], ["O", 0.6001, 0.0833, 0.6305], ["Al", 0.5843, 0.7852, 0.5703], ["O", 0.4619, 0.1723, 0.5544], ["Al", 0.3349, 0.4109, 0.9222], ["O", 0.9573, 0.4952, 0.9036], ["O", 0.0034, 0.3437, 0.9639], ["O", 0.1895, 0.5138, 0.5475], ["O", 0.0512, 0.1039, 0.7167], ["Al", 0.4302, 0.3457, 0.8413], ["O", 0.5533, 0.1286, 0.7188], ["Al", 0.341, 0.5837, 0.6725], ["O", 0.9283, 0.2085, 0.6362], ["Al", 0.6567, 0.5418, 0.8568], ["O", 0.4476, 0.7406, 0.7492], ["Al", 0.2947, 0.3181, 0.6419], ["Al", 0.0555, 0.2452, 0.5989], ["O", 0.0181, 0.4013, 0.6082], ["O", 0.8914, 0.8683, 0.9827], ["O", 0.6496, 0.7867, 0.6225], ["Al", 0.8821, 0.7595, 0.5305], ["O", 0.0619, 0.5388, 0.47], ["O", 0.2606, 0.6953, 0.4875], ["Al", 0.1039, 0.1462, 0.5108], ["Al", 0.9119, 0.2127, 0.8465], ["Al", 0.4632, 0.6021, 0.534], ["O", 0.1867, 0.8481, 0.5959], ["Y", 0.3792, 0.0294, 0.8183], ["Al", 0.165, 0.7528, 0.9079], ["O", 0.1946, 0.1104, 0.8569], ["O", 0.6457, 0.1684, 0.887], ["Y", 0.7695, 0.9932, 0.6027], ["O", 0.2796, 0.5567, 0.7263], ["Al", 0.1863, 0.1797, 0.7339], ["Al", 0.5374, 0.812, 0.7922], ["O", 0.5605, 0.0556, 0.4609], ["O", 0.038, 0.9664, 0.8049], ["Al", 0.7729, 0.6885, 0.6206]]}, "structure_after_r2scan": {"lattice_angstrom": [[11.106, 0.0, 0.0], [0.0, 11.106, 0.0], [0.0, 0.0, 31.852]], "sites_fractional": [["Si", 0.9809, 0.9867, 0.4321], ["Ge", 0.2617, 0.269, 0.4331], ["Si", 0.9876, 0.4741, 0.4327], ["Ge", 0.2773, 0.7652, 0.4369], ["Si", 0.4773, 0.975, 0.4292], ["Ge", 0.7763, 0.2709, 0.4358], ["Si", 0.4651, 0.4829, 0.44], ["Ge", 0.781, 0.7706, 0.4375], ["Si", 0.12, 0.3722, 0.3889], ["Ge", 0.3734, 0.1219, 0.3902], ["Si", 0.1227, 0.8705, 0.3948], ["Ge", 0.3776, 0.6208, 0.3913], ["Si", 0.6163, 0.3777, 0.3986], ["Ge", 0.8781, 0.1266, 0.3898], ["Si", 0.6216, 0.8638, 0.3929], ["Ge", 0.884, 0.6239, 0.3931], ["Si", 0.0023, 0.2471, 0.3465], ["Ge", 0.2406, 0.9977, 0.3486], ["Si", 0.0053, 0.7488, 0.3489], ["Ge", 0.2453, 0.501, 0.3476], ["Si", 0.5039, 0.2511, 0.3502], ["Ge", 0.7429, 0.9975, 0.3492], ["Si", 0.5037, 0.7439, 0.3481], ["Ge", 0.7434, 0.5007, 0.3513], ["Si", 0.1223, 0.125, 0.3051], ["Ge", 0.3778, 0.375, 0.3051], ["Si", 0.1223, 0.625, 0.3051], ["Ge", 0.3778, 0.875, 0.3051], ["Si", 0.6223, 0.125, 0.3051], ["Ge", 0.8778, 0.375, 0.3051], ["Si", 0.6223, 0.625, 0.3051], ["Ge", 0.8778, 0.875, 0.3051], ["Si", 0.0027, 0.0, 0.2615], ["Ge", 0.2472, 0.25, 0.2615], ["Si", 0.0027, 0.5, 0.2615], ["Ge", 0.2472, 0.75, 0.2615], ["Si", 0.5027, 0.0, 0.2615], ["Ge", 0.7472, 0.25, 0.2615], ["Si", 0.5027, 0.5, 0.2615], ["Ge", 0.7472, 0.75, 0.2615], ["Si", 0.1223, 0.375, 0.2179], ["Ge", 0.3778, 0.125, 0.2179], ["Si", 0.1223, 0.875, 0.2179], ["Ge", 0.3778, 0.625, 0.2179], ["Si", 0.6223, 0.375, 0.2179], ["Ge", 0.8778, 0.125, 0.2179], ["Si", 0.6223, 0.875, 0.2179], ["Ge", 0.8778, 0.625, 0.2179], ["Si", 0.0027, 0.25, 0.1743], ["Ge", 0.2472, 0.0, 0.1743], ["Si", 0.0027, 0.75, 0.1743], ["Ge", 0.2472, 0.5, 0.1743], ["Si", 0.5027, 0.25, 0.1743], ["Ge", 0.7472, 0.0, 0.1743], ["Si", 0.5027, 0.75, 0.1743], ["Ge", 0.7472, 0.5, 0.1743], ["Si", 0.1223, 0.125, 0.1308], ["Ge", 0.3778, 0.375, 0.1308], ["Si", 0.1223, 0.625, 0.1308], ["Ge", 0.3778, 0.875, 0.1308], ["Si", 0.6223, 0.125, 0.1308], ["Ge", 0.8778, 0.375, 0.1308], ["Si", 0.6223, 0.625, 0.1308], ["Ge", 0.8778, 0.875, 0.1308], ["Si", 0.9984, 0.0056, 0.0875], ["Ge", 0.2521, 0.2439, 0.09], ["Si", 0.0024, 0.5022, 0.0868], ["Ge", 0.2472, 0.7509, 0.0859], ["Si", 0.5051, 0.0004, 0.0855], ["Ge", 0.7446, 0.2506, 0.0856], ["Si", 0.4946, 0.506, 0.0882], ["Ge", 0.7547, 0.7476, 0.087], ["Si", 0.1278, 0.369, 0.0488], ["Ge", 0.3761, 0.1263, 0.0427], ["Si", 0.1169, 0.8786, 0.0452], ["Ge", 0.3886, 0.64, 0.0399], ["Si", 0.608, 0.378, 0.0459], ["Ge", 0.8833, 0.1342, 0.0404], ["Si", 0.633, 0.8748, 0.0434], ["Ge", 0.8898, 0.6308, 0.0402], ["Si", 0.0348, 0.2407, 0.0007], ["Ge", 0.2243, 0.0163, 0.0016], ["Si", 0.9984, 0.7761, 0.9956], ["Ge", 0.2677, 0.4825, 0.0073], ["Si", 0.4768, 0.2699, 1.0], ["Ge", 0.7832, 0.9756, 0.0001], ["Si", 0.5407, 0.7425, 0.9962], ["Ge", 0.7242, 0.5209, 0.0086], ["Al", 0.1508, 0.4802, 0.5984], ["O", 0.7053, 0.5161, 0.7231], ["Al", 0.5948, 0.4025, 0.7106], ["O", 0.4517, 0.4391, 0.5556], ["O", 0.7427, 0.0267, 0.95], ["Al", 0.972, 0.5638, 0.8518], ["O", 0.4191, 0.2768, 0.8939], ["O", 0.7795, 0.1147, 0.5612], ["Al", 0.499, 0.1426, 0.9117], ["Al", 0.0818, 0.4296, 0.9318], ["O", 0.0046, 0.2105, 0.5444], ["Al", 0.0627, 0.0017, 0.8586], ["O", 0.6942, 0.8672, 0.707], ["Al", 0.2181, 0.5046, 0.8433], ["Al", 0.724, 0.51, 0.5663], ["O", 0.2828, 0.073, 0.7623], ["O", 0.872, 0.9008, 0.4476], ["O", 0.6317, 0.9072, 0.5495], ["Al", 0.6778, 0.2979, 0.863], ["O", 0.6581, 0.2919, 0.7525], ["O", 0.7875, 0.3671, 0.5621], ["O", 0.5533, 0.6528, 0.8471], ["O", 0.4305, 0.2019, 0.6414], ["O", 0.2253, 0.2696, 0.5942], ["O", 0.2071, 0.2364, 0.4849], ["Al", 0.0037, 0.6163, 0.6632], ["Al", 0.0329, 0.3393, 0.7898], ["O", 0.7201, 0.5231, 0.623], ["O", 0.5001, 0.5195, 0.6866], ["Al", 0.5716, 0.1688, 0.6683], ["O", 0.318, 0.7531, 0.9031], ["O", 0.3732, 0.3737, 0.4567], ["O", 0.9441, 0.7157, 0.8283], ["O", 0.8983, 0.3648, 0.7582], ["Y", 0.8348, 0.3614, 0.6345], ["O", 0.4023, 0.8128, 0.8293], ["O", 0.3534, 0.5157, 0.884], ["O", 0.2742, 0.4592, 0.6398], ["Al", 0.8182, 0.6719, 0.796], ["O", 0.368, 0.7098, 0.6525], ["Al", 0.846, 0.852, 0.6923], ["O", 0.9559, 0.1687, 0.789], ["O", 0.8911, 0.9631, 0.6583], ["O", 0.5686, 0.395, 0.8345], ["O", 0.2016, 0.0553, 0.5428], ["O", 0.9107, 0.63, 0.7523], ["O", 0.1003, 0.6886, 0.6956], ["Al", 0.6512, 0.9846, 0.7425], ["Al", 0.2999, 0.6574, 0.7644], ["Al", 0.9563, 0.0217, 0.7613], ["O", 0.1246, 0.1361, 0.983], ["Y", 0.6219, 0.0826, 0.5191], ["O", 0.2438, 0.2621, 0.6919], ["Al", 0.2837, 0.3751, 0.7319], ["O", 0.7741, 0.2483, 0.8236], ["Al", 0.003, 0.072, 0.6623], ["O", 0.1103, 0.8547, 0.8729], ["Al", 0.86, 0.4938, 0.7291], ["Al", 0.5194, 0.2154, 0.7589], ["Y", 0.3398, 0.3036, 0.5361], ["O", 0.069, 0.486, 0.8141], ["Al", 0.7843, 0.1041, 0.9074], ["O", 0.0729, 0.7314, 0.9548], ["O", 0.0442, 0.701, 0.5295], ["O", 0.3138, 0.597, 0.8143], ["O", 0.2057, 0.5056, 0.9556], ["Al", 0.0762, 0.7991, 0.8218], ["O", 0.6545, 0.3022, 0.6705], ["O", 0.6296, 0.6328, 0.982], ["O", 0.6204, 0.6175, 0.5478], ["O", 0.8688, 0.7139, 0.6625], ["O", 0.3679, 0.9582, 0.607], ["Al", 0.8332, 0.3969, 0.9232], ["O", 0.7604, 0.2167, 0.4887], ["Y", 0.5964, 0.6828, 0.7106], ["Al", 0.1831, 0.2488, 0.8608], ["O", 0.3813, 0.8836, 0.4512], ["Al", 0.3939, 0.6696, 0.8599], ["O", 0.8845, 0.3839, 0.4509], ["O", 0.0378, 0.2875, 0.8452], ["O", 0.4402, 0.3367, 0.736], ["O", 0.0341, 0.0551, 0.4719], ["O", 0.2615, 0.9429, 0.955], ["O", 0.1248, 0.6148, 0.8739], ["O", 0.1614, 0.3043, 0.7597], ["Al", 0.4662, 0.084, 0.6033], ["O", 0.916, 0.057, 0.8735], ["O", 0.4936, 0.8209, 0.9576], ["O", 0.073, 0.6213, 0.6136], ["O", 0.8409, 0.6219, 0.5688], ["O", 0.3812, 0.373, 0.9769], ["O", 0.8415, 0.252, 0.8992], ["O", 0.1557, 0.7414, 0.777], ["Al", 0.8, 0.2311, 0.7688], ["Al", 0.149, 0.5988, 0.5073], ["Al", 0.0592, 0.7536, 0.5816], ["O", 0.5602, 0.9358, 0.7846], ["Al", 0.3455, 0.7923, 0.6072], ["O", 0.5269, 0.1859, 0.9632], ["O", 0.6806, 0.7245, 0.7791], ["O", 0.4928, 0.5648, 0.4801], ["Al", 0.034, 0.7321, 0.7404], ["O", 0.9321, 0.4839, 0.6803], ["O", 0.8007, 0.5505, 0.8314], ["Al", 0.383, 0.8872, 0.9264], ["O", 0.1211, 0.0719, 0.6249], ["O", 0.7798, 0.4209, 0.9719], ["Al", 0.8451, 0.2379, 0.5362], ["O", 0.432, 0.7249, 0.5658], ["O", 0.4334, 0.0086, 0.8946], ["O", 0.7861, 0.7238, 0.4905], ["O", 0.7912, 0.066, 0.7524], ["O", 0.9194, 0.8349, 0.5753], ["Al", 0.2137, 0.99, 0.5903], ["O", 0.7025, 0.4332, 0.8927], ["O", 0.9427, 0.8651, 0.7368], ["O", 0.2759, 0.3503, 0.8307], ["O", 0.1895, 0.3369, 0.9065], ["O", 0.4688, 0.1897, 0.8103], ["O", 0.6054, 0.06, 0.63], ["Al", 0.5894, 0.766, 0.5673], ["O", 0.4688, 0.1534, 0.5544], ["Al", 0.3329, 0.4007, 0.9217], ["O", 0.9551, 0.4842, 0.902], ["O", 0.9968, 0.3294, 0.9618], ["O", 0.2044, 0.5041, 0.5475], ["O", 0.0501, 0.0842, 0.7164], ["Al", 0.4304, 0.321, 0.8397], ["O", 0.5552, 0.1011, 0.7197], ["Al", 0.3535, 0.5655, 0.6722], ["O", 0.9383, 0.1939, 0.6364], ["Al", 0.6501, 0.5283, 0.8514], ["O", 0.4469, 0.7144, 0.7538], ["Al", 0.3011, 0.2953, 0.6417], ["Al", 0.0631, 0.2287, 0.5985], ["O", 0.0285, 0.385, 0.607], ["O", 0.8907, 0.8658, 0.9817], ["O", 0.6684, 0.776, 0.6161], ["Al", 0.8863, 0.7298, 0.5313], ["O", 0.067, 0.5228, 0.4703], ["O", 0.2574, 0.691, 0.485], ["Al", 0.1087, 0.1322, 0.5098], ["Al", 0.9098, 0.1993, 0.8462], ["Al", 0.4694, 0.5794, 0.5346], ["O", 0.1911, 0.8302, 0.5935], ["Y", 0.3771, 0.0075, 0.8174], ["Al", 0.1594, 0.7383, 0.909], ["O", 0.1909, 0.0939, 0.8574], ["O", 0.6402, 0.1561, 0.8859], ["Y", 0.7688, 0.9641, 0.6007], ["O", 0.2827, 0.5355, 0.7256], ["Al", 0.1864, 0.1588, 0.7329], ["Al", 0.536, 0.777, 0.7993], ["O", 0.5521, 0.0605, 0.4596], ["O", 0.0327, 0.9483, 0.806], ["Al", 0.7807, 0.668, 0.6188]]}, "definitions": "The barrier for holes is the channel's valence edge less the insulator's, and that for electrons is the insulator's conduction edge less the channel's. By our own rule, the glass's valence edge passes over one filled level for every 20 anions, which in oxides usually puts it 0.2 to 0.7 eV under the highest, and with nitrogen can put it further. Its conduction edge passes over up to as many empty levels that are spread over fewer than ten atoms.", "run_times": ["r²SCAN and HSE06 on the channel's crystal in our DFT code (8 atoms): 40 s on 16 vCPUs (AMD EPYC).", "melt, quench and vibrations of the glass with PET-MAD, 6 runs (120 atoms): 1,290 to 1,602 s each on 4 vCPUs (Intel Xeon).", "r²SCAN relaxation of the glass in our DFT code, 6 runs (120 atoms): 128 to 296 s each on 16 vCPUs (AMD EPYC, Intel Xeon).", "levels of the glass in our DFT code, once with HSE06 and twice with dielectric-dependent PBE0, 6 runs (120 atoms): 147 to 430 s each on 16 vCPUs (AMD EPYC, Intel Xeon).", "melt and quench of the insulator on the channel with PET-MAD, 10 runs (244 atoms): 1,298 to 1,813 s each on 16 vCPUs (AMD EPYC).", "r²SCAN relaxation of the stack in our DFT code, 10 runs (244 atoms): 127 to 325 s each on 16 vCPUs (AMD EPYC, Intel Xeon)."]}